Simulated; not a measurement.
{"formula": "HgCdS2", "space_group": "Pmn2_1", "property": "surface energy and band edges", "of": {"face": "(0 1 0)", "terminations": ["HgS, with HgS at 1.22 Å beneath it as cut", "CdS, with CdS at 1.16 Å beneath it as cut"]}, "method": {"name": "r²SCAN+rVV10 on a slab, with HSE06 for the band edges that are marked so", "program": "dft", "known_error": "In our tests on ten faces, ionisation energies were on average 0.4 eV off in HSE06 and 0.8 in r²SCAN, and up to 1.1 and 1.7 too low (MgO), and seven faces' affinities 0.3 and 0.4 eV off on average, and up to 0.9 and 1.2; the surface energy is untested."}, "notes": ["The band edges are the crystal's own, and leave out the face's states in the gap, which either side may hold.", "The cut breaks 3.5 Cd–S (2.53 Å) and 3.5 Hg–S (2.55 Å) bonds per nm², for the two new faces together.", "The slab's two sides differ, so its energy and stress are their means, and any pair of numbers is in the order of the terminations.", "The slab is bare and stoichiometric. A learned potential (PET-OMat) chose its cut and starting positions, from which r²SCAN+rVV10 relaxed it, with its middle held. A reconstruction may have been missed.", "The values leave out spin–orbit coupling.", "The remaining notes are on the crystal's structure and ground state.", "Without spin–orbit coupling, a narrow gap in r²SCAN+rVV10 of a compound of Sb, Te, Hg or Tl can be too wide as well as too narrow."], "values": {"mean_surface_energy_J_per_m2": 0.43, "ionisation_energy_eV": [5.99, 6.07], "electron_affinity_eV": [5.37, 5.45], "ionisation_energy_hse06_eV": [6.33, 6.42], "electron_affinity_hse06_eV": [5.1, 5.18], "filled_surface_states_above_valence_top_eV": 0.12, "mean_tensile_surface_stress_averaged_over_directions_N_per_m": 0.1, "outer_atoms_move_out_from_slab_middle_A": [{"Hg": -0.6, "S": 0.21}, {"S": 0.2, "Cd": -0.6}]}, "structure": {"cell": {"a": 4.162, "b": 7.18, "c": 6.78}, "sites": [["Hg", "2a", 0, 0.0849, 0], ["Cd", "2a", 0, 0.4174, 0.4981], ["S", "2a", 0, 0.0846, 0.6222], ["S", "2a", 0, 0.4207, 0.1242]], "relaxed_in": "r²SCAN+rVV10", "starting_structure": "a calculated one from the Alexandria database", "slab": {"atoms": 24, "thickness_A": 21.5, "surface_cell": {"a": 4.16, "b": 6.78, "gamma": 90.0}}}, "ground_state": {"method": "r²SCAN+rVV10", "program": "dft", "energy_above_hull_meV_per_atom": 25, "magnetic_order": "none"}, "notes_on_the_results": {"notes": ["Another cut of this face gives 0.51 J/m², as the mean of its two sides."]}, "run_times": {"this_property": ["The learned potential PET-OMat, first guess at the structure, which DFT may not use (8 atoms): 15 s on 4 vCPUs (AMD EPYC).", "The learned potential PET-OMat, screening and relaxations of candidate slabs, 4 runs (at most 128 atoms): from 23 s (1 face) to 2.9 min (13 faces) on 16 vCPUs (Intel Xeon), summing to 4.4 min.", "r²SCAN+rVV10 relaxation in a fixed cell, 7 runs (cell with vacuum): from 19 s (16 atoms, 24 k-points, 4 steps) to 68 s (48 atoms, 12 k-points, 5 steps) on 16 vCPUs (AMD EPYC), summing to 5.4 min.", "r²SCAN+rVV10 single point, 11 runs: from 12 s (16 atoms, 100 k-points) to 68 s (48 atoms, 20 k-points, cell with vacuum) on 16 vCPUs (AMD EPYC), summing to 6.1 min.", "r²SCAN+rVV10 single point, 5 runs: from 19 s (8 atoms, 175 k-points) to 41 s (24 atoms, 9 k-points, cell with vacuum) on 4 vCPUs (AMD EPYC), summing to 2.3 min.", "r²SCAN+rVV10 single point with band energies, 3 runs (cell with vacuum): from 38 s (24 atoms, 35 k-points, bands at 26 k-points) to 1.8 min (48 atoms, 20 k-points, bands at 16 k-points) on 16 vCPUs (AMD EPYC), summing to 3.5 min.", "r²SCAN+rVV10 single point with band energies (8 atoms, 108 k-points, bands at 1 k-point): 17 s on 4 vCPUs (AMD EPYC).", "HSE06 single point (8 atoms, 108 k-points): 31 s on 16 vCPUs (AMD EPYC).", "HSE06 single point, 3 runs (cell with vacuum): from 4.8 min (16 atoms, 12 k-points) to 11 min (32 atoms, 6 k-points) on 16 vCPUs (AMD EPYC), summing to 23 min.", "Together these used 12 vCPU-hours.", "These runs were for 4 cuts of its faces together."]}}